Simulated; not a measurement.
{"formula": "LaMg2Si2", "space_group": "P4/mmm", "property": "relaxed structure and formation energy", "method": {"name": "r²SCAN", "program": "dft", "known_error": "On alloys and other crystals with few anions or none in our tests, it missed measured formation enthalpies by 0.05 eV per atom and volumes by 1.5% on average. Its competing phases and elements may have used any of our builds. Put on one zero, their energies agreed within 0.13 meV per atom in nine of ten, but about one magnetic run in fifty ended in another state."}, "notes": ["A learned potential took the relaxation's first steps, and DFT finished it. No distortion of lower symmetry was looked for, except any that an order of spins or orbitals brings, so the crystal may be unstable against one.", "The hull is built from a list of measured and predicted phases of these elements, in the same method. Most of those were relaxed by a learned potential and then loosely by DFT, which in a few left the potential's cell as it was.", "The states at the Fermi level are averaged over about 0.1 eV.", "The formation energy is relative to double hcp La, hcp Mg and diamond Si.", "Our list of phases has no other structure of this formula, so none was compared.", "The relaxed crystal is itself among the listed phases, one from the Materials Project."], "structure": {"cell": {"a": 4.319, "c": 5.82}, "sites": [["La", "1a", 0, 0, 0], ["Mg", "2e", 0, 0.5, 0.5], ["Si", "2h", 0.5, 0.5, 0.1987]], "relaxed_in": "r²SCAN", "before_relaxation": {"source": "a calculated one from the Materials Project", "space_group": "P4/mmm", "cell": {"a": 4.316, "c": 5.814}, "sites": [["La", "1a", 0, 0, 0], ["Mg", "2e", 0, 0.5, 0.5], ["Si", "2h", 0.5, 0.5, 0.1991]]}}, "values": {"formation_energy_eV_per_atom": -0.527, "energy_above_hull_meV_per_atom": 0, "cohesive_energy_eV_per_atom": 3.86, "band_gap_eV": 0.0, "states_at_fermi_level_per_eV_per_atom": 0.3, "unenhanced_sommerfeld_coefficient_mJ_per_K2_per_mol_of_atoms": 0.71, "density_g_per_cm3": 3.73, "volume_Å3_per_atom": 21.72, "magnetic_order": "none", "dimensions_of_bonding": 3, "is_polar": false, "nearest_neighbours_Å": {"Si–Si": 2.31, "Mg–Si": 2.78, "La–Si": 3.27}, "neighbours": {"La": "8 Si at 3.27 Å and 8 Mg at 3.62 Å", "Mg": "4 Si at 2.78 Å, 4 Mg at 3.05 Å and 4 La at 3.62 Å", "Si": "1 Si at 2.31 Å, 4 Mg at 2.78 Å and 4 La at 3.27 Å"}, "lowest_mixture_of_other_formulas": [{"formula": "LaMgSi2", "space_group": "I4_1/amd", "share_of_atoms": 0.8, "formation_energy_eV_per_atom": -0.626, "structure_is_from": "the Materials Project"}, {"formula": "Mg", "share_of_atoms": 0.2}], "energy_above_that_mixture_meV_per_atom": -26}, "notes_on_the_results": {"notes": ["No lower state came from starting with parallel or opposed spins."]}, "run_times": {"relaxation_and_ground_state": ["r²SCAN single point, 12 runs: from 4 s (5 atoms, 300 k-points, light settings) to 12 s (10 atoms, 150 k-points, spin-polarised, light settings) on 4 vCPUs (AMD EPYC), summing to 96 s.", "r²SCAN relaxation (5 atoms, 360 k-points, 5 steps): 11 s on 4 vCPUs (AMD EPYC).", "r²SCAN single point with band energies (5 atoms, 392 k-points, bands at 207 k-points): 9 s on 4 vCPUs (AMD EPYC).", "Together these used 7.7 vCPU-minutes."]}}